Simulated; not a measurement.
{"formula": "Ga2S3", "space_group": "Cc", "property": "relaxed structure and ground state", "method": {"name": "PBEsol", "program": "dft", "in_general": "The crystal is relaxed with density functional theory in a plane-wave PAW code, using PBEsol, a GGA functional, with spin. DFT starts from a learned potential's guess (PET-MAD or PET-OMat) where that lies near the starting structure, and from the starting structure too where the guess goes far. A few collinear magnetic orders are tried wherever a moment survives, and the relaxation keeps the starting symmetry unless such an order lowers it. All this is at 0 K, for perfectly ordered crystals, without zero-point energy, spin–orbit coupling, a Hubbard U or long-range dispersion forces."}, "structure": {"cell": {"a": 11.122, "b": 6.392, "c": 7.004, "beta": 121.01}, "sites": [["Ga", "4a", 0, 0.0669, 0], ["Ga", "4a", 0.1592, 0.4031, 0.4911], ["S", "4a", 0.0253, 0.4164, 0.1063], ["S", "4a", 0.2061, 0.0864, 0.6364], ["S", "4a", 0.3621, 0.4038, 0.1143]], "relaxed_in": "PBEsol", "starting_structure": "a measured one from the Crystallography Open Database", "before_relaxation": {"space_group": "Cc", "cell": {"a": 11.107, "b": 6.395, "c": 7.021, "beta": 121.17}, "sites": [["Ga", "4a", 0, 0.0679, 0], ["Ga", "4a", 0.1581, 0.4023, 0.4905], ["S", "4a", 0.0262, 0.416, 0.1072], ["S", "4a", 0.2053, 0.0861, 0.6318], ["S", "4a", 0.3625, 0.4075, 0.1157]]}}, "values": {"volume_Å3_per_atom": 21.34, "density_g_per_cm3": 3.67, "formation_energy_eV_per_atom": -0.682, "band_gap_eV": 1.76, "least_direct_gap_eV": 1.76, "magnetic_order": "none"}, "measured": ["Measured at 294 K: a = 11.107 Å, b = 6.395 Å, c = 7.021 Å and β = 121.17° (Zeitschrift für Kristallographie - New Crystal Structures 216, 327, 2001; COD 8101056). The relaxed volume is the same. In the measured cell, the relaxed fractional coordinates put every atom within 0.03 Å of its measured place."], "notes_on_the_results": {"notes": ["Relaxed Ga₂S₃: space group Cc, 10 atoms in the primitive cell, 21.34 Å³ per atom, 3.67 g/cm³", "Neighbours: Ga1 has 4 S (1 at 2.21, 1 at 2.31 and 2 at 2.33 Å) [GaS₄ tetrahedron, angles 101 to 117°]. Ga2 has 4 S (1 at 2.20, 2 at 2.31 and 1 at 2.33 Å) [GaS₄ tetrahedron, angles 104 to 115°]. S1 has 3 Ga (1 at 2.31 and 2 at 2.33 Å). S2 has 2 Ga at 2.20 and 2.21 Å (105° apart). S3 has 3 Ga (2 at 2.31 and 1 at 2.33 Å). The shortest Ga–Ga distance is 3.50 Å.", "Formation energy: −0.682 eV per atom, from α-Ga (space group Cmce) and orthorhombic S₈ (space group Fddd).", "Magnetism: no moments survive from a start with parallel spins.", "Band gap (PBEsol): 1.76 eV, direct, at Γ."]}, "run_times": {"this_calculation": ["PBEsol single point, 2 runs (10 atoms): 23 s (48 k-points, spin-polarised) and 35 s (200 k-points) on 4 vCPUs (Intel Xeon).", "PBEsol relaxation (10 atoms, 48 k-points, 6 steps): 22 s on 4 vCPUs (Intel Xeon).", "PBEsol single point with band energies, 2 runs (10 atoms, 48 k-points): 15 s (bands at 5 k-points) and 48 s (bands at 108 k-points) on 4 vCPUs (Intel Xeon).", "Together these used 9.5 vCPU-minutes."]}}